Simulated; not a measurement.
{"formula": "TlCu2MnCl8", "space_group": "P-1", "property": "effective masses", "method": {"name": "r²SCAN+U+rVV10 without spin–orbit coupling or phonons, as the bare bands' conductivity masses, averaged over each edge's carriers at 300 K", "program": "The DFT code and BoltzTraP2 26.3.1"}, "notes": ["A carrier's mass is the harmonic mean over directions.", "The distance to the next band is the least at one k-point, among the states within 0.1 eV of the edge.", "The moments are held in their order, which a real crystal may have lost at 300 K. Another order, even of nearly the same energy, can halve or double a heavy mass.", "These masses can depend strongly on the U, and with the same U two codes differed by a quarter in one of our tests. Real carriers in such a crystal may hop as small polarons, which are left out.", "The remaining notes are on the crystal's structure and ground state.", "r²SCAN binds monovalent Cu in halides too weakly against divalent Cu and the metal, by 0.3 to 0.5 eV for each Cu atom in our tests against measurement. So it makes the real CuCl, CuBr and CuI unstable, and halides with less Cu too stable.", "r²SCAN+U+rVV10 can choose the wrong magnetic order, or give one to a crystal that really has none."], "caution": "Some of these results are doubtful; see the notes after them.", "values": {"electron_mass_mₑ": 3.4, "electron_masses_by_direction_mₑ": {"at 14° from [1−10]": 1.6, "at 11° from [11−1]": 4.5, "at 13° from [111]": 24}, "electron_density_of_states_mass_mₑ": 5.1, "effective_density_of_conduction_states_at_300_K_per_cm3": 2.9e+20, "distance_to_the_next_conduction_band_of_its_spin_eV": 0.08, "hole_mass_mₑ": 2.9, "hole_masses_by_direction_mₑ": {"at 18° from [101]": 1.2, "at 9° from [1−1−1]": 6.7, "at 25° from the normal to the ac plane": 13}, "hole_density_of_states_mass_mₑ": 3.7, "effective_density_of_valence_states_at_300_K_per_cm3": 1.8e+20, "distance_to_the_next_valence_band_of_its_spin_eV": 0.09}, "structure": {"cell": {"a": 5.795, "b": 6.274, "c": 8.512, "alpha": 72.37, "beta": 77.05, "gamma": 85.3}, "sites": [["Tl", "1a", 0, 0, 0], ["Cu", "2i", 0.5465, 0.5028, 0.7963], ["Mn", "1g", 0, 0.5, 0.5], ["Cl", "2i", 0.1337, 0.5148, 0.7667], ["Cl", "2i", 0.2688, 0.7676, 0.3278], ["Cl", "2i", 0.2916, 0.2377, 0.4541], ["Cl", "2i", 0.4805, 0.2409, 0.056]], "relaxed_in": "r²SCAN+U+rVV10 (U = 1.7 eV on Mn)", "starting_structure": "a calculated one from the Alexandria database"}, "ground_state": {"method": "r²SCAN+U+rVV10", "program": "dft", "energy_above_hull_meV_per_atom": 79, "magnetic_order": "antiferromagnetic"}, "notes_on_the_results": {"notes": ["The gap of these bands, 0.39 eV, is well under HSE06's, 1.61, but HSE06 can overstate the gaps of such compounds, so either may be the nearer.", "The real crystal may be a metal, without these band edges.", "The magnetic cell is twice as large as the crystal's primitive cell. That folds the bands, so the next band can be the same one, brought from another wavevector.", "The remaining notes are on the crystal's structure and ground state.", "The crystal's relaxation moved far from the starting structure.", "The crystal has moments on Cu, which has no U, and in our tests on such compounds the gap in r²SCAN+U+rVV10 was typically a third of HSE06's."], "on_the_method": {"known_error": "We have no test on magnets or on bands as narrow as its electrons', whose masses depend strongly on the functional and the U, and whose real carriers often hop as small polarons."}}, "run_times": {"this_property": ["r²SCAN+U+rVV10 single point with band energies, 6 runs (24 atoms, 80 k-points, spin-polarised): from 25 s (bands at 50 k-points) to 4.3 min (bands at 264 k-points) on 16 vCPUs, summing to 11 min.", "BoltzTraP2, band interpolation and Boltzmann transport (24 atoms, 14 bands, 568 irreducible k-points): 7 s on 4 vCPUs (AMD EPYC).", "Together these used 2.9 vCPU-hours."]}}